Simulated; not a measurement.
{"material": "Lu₃Si₅ on AlN(000-1)", "family": "contacts to nitride semiconductors", "design": {"semiconductor": "AlN", "face": "(000-1)", "contact": "Lu3Si5"}, "name": "Lu₃Si₅ on AlN(000-1)", "semiconductor": "AlN", "semiconductor_face": "(000-1)", "contact": "Lu3Si5", "contact_structure": "AlB₂ type with ordered vacancies", "contact_space_group": "P-62m", "spin": "none, so any magnetic order is left out", "terminating_element": null, "segregated_element": null, "method": "Periodic cells of alternating semiconductor and contact, each with two interfaces and its own orientation of the contact, which takes the strain. The learned potential PET-MAD chose each cell's endings and arrangement. Our DFT code then relaxed all but the semiconductor's middle in r²SCAN (PAW, 480 eV). A barrier joins r²SCAN's Fermi level to the bulk's HSE06 band edges through the electrostatic potential in that middle, with spin–orbit coupling in the valence edge. It is the named face's, and the interface energy is the mean of that face's and the opposite one's. The interface energy is against the bulk semiconductor and the strained contact, whose strain energy is the learned potential's, at the chemical potentials given, which are in the middle of any range that is left free, and against the pure element for any added atoms. That with no reservoir has each cell at the potentials that favour it least, of those that the two crystals allow. A relaxation has settled once its forces are under 0.12 eV/Å and the next step promises under 0.03 eV, or once they are under 0.35 eV/Å and two steps have gained under 0.03 eV.", "check_against_measurements": {"summary": "This method failed its comparison with measurements on such contacts. Against published electron barriers of 13 contacts on GaN and AlN, it was 1.16 eV off (root mean square), though studies of n-type and p-type layers differ by more than that among themselves. Within one study, the difference between two contacts was 1.00 eV off, which is worse than the 0.42 eV of predicting none. AlGaN₂, BN, most compounds and interface energies are unchecked. That comparison came before the search was made to favour stoichiometric faces, and a rerun of most of its cases was still worse than predicting none. The calculated gaps of GaN and AlN are 3.15 and 5.61 eV, against a measured 3.43 (Liu et al., MRS Proceedings) and 6.02 (Physical Review B 82, 075208, 2010). So these values are this method's, and aren't known to be a real contact's.", "properties": {}}, "known_limit": "Where our DFT code holds a lanthanide's 4f shell in the core, it uses pslibrary's PAW files with an added f projector. That projector was set by agreement with VASP, so a repeat in VASP isn't wholly independent.", "notes": ["with one cell, the barrier is that of the arrangement found, and another search could give a different one", "on this polar face the barrier is rough, as the potential's slope in the semiconductor's middle is followed in a straight line to the face", "the 4f electrons of Lu are held in the core, as for a trivalent atom", "every interface is clean and at 0 K; the search lets the outer 3 to 4 Å of each crystal mix, which for a reactive metal can take up most or all of the contact, as that may be only 11 Å thick", "the search is short and can miss the lowest arrangement, and the barriers have no image lowering or band bending", "the k-mesh is shifted to leave out the zone's centre, so states at a band's very edge aren't sampled; a negative barrier means that the Fermi level lies in the band, and its size is rough", "VASP supplied the band edges' small steps from the k-mesh to the true extrema, and the spin–orbit shift", "in choosing the cells, any more or less N than a stoichiometric face has was priced at whichever end of the semiconductor's range of chemical potentials favours it least", "the search could add or remove outer atoms, so the element that meets the contact needn't be the one that usually ends this face"], "electron_barrier_eV": 1.59, "hole_barrier_eV": 4.02, "hse06_band_gap_eV": 5.61, "interface_energy_J_per_m2": 1.36, "interface_energy_with_no_reservoir_J_per_m2": 1.48, "values_are": "means over the cells", "cells_without_a_result": 0, "barrier_standard_error_eV": 0.27, "barrier_standard_error_is": "from the 0.27 eV by which such a contact's cells usually scatter", "chemical_potentials_against_the_elements_eV": {"Al": -1.63, "N": -1.63, "Lu": -0.87, "Si": -0.52}, "cells": [{"contact_face": "(0001)", "contact_strains_percent": [-3.6, -3.6], "area_angstrom2": 33.4, "formula": "Al36Lu12N36Si19", "electron_barrier_eV": 1.59, "hole_barrier_eV": 4.02, "interface_energy_J_per_m2": 1.36, "rough_electron_barrier_at_the_opposite_face_eV": 2.65, "k_mesh": [6, 6, 1], "largest_force_eV_per_angstrom": 0.034, "relaxation_settled": true, "thickest_mixed_layer_angstrom": 0.0, "contact_atoms": 31, "contact_atoms_over_3.6_angstrom_from_the_semiconductors": 24, "structure_from_the_learned_potential": {"lattice_angstrom": [[6.212, 0.0, 0.0], [3.106, 5.38, 0.0], [-1.863, 0.602, 39.349]], "species": ["Lu", "Lu", "Lu", "Si", "Si", "Si", "Si", "Al", "Al", "Al", "Al", "N", "N", "N", "N", "Al", "Al", "Al", "Al", "N", "N", "N", "N", "Al", "Al", "Al", "Al", "N", "N", "N", "N", "Al", "Al", "Al", "Al", "N", "N", "N", "N", "Al", "Al", "Al", "Al", "N", "N", "N", "N", "Al", "Al", "Al", "Al", "N", "N", "N", "N", "Al", "Al", "Al", "Al", "N", "N", "N", "N", "Al", "Al", "Al", "Al", "N", "N", "N", "N", "Al", "Al", "Al", "Al", "N", "N", "N", "N", "Lu", "Lu", "Lu", "Si", "Si", "Si", "Si", "Si", "Lu", "Lu", "Lu", "Si", "Si", "Si", "Si", "Si", "Lu", "Lu", "Lu", "Si", "Si", "Si", "Si", "Si"], "cartesian_positions_angstrom": [[0.921, 1.186, -14.894], [7.009, 4.617, -14.808], [3.868, 3.15, -14.801], [8.997, 5.138, -12.743], [5.709, 2.538, -12.736], [1.914, 2.698, -12.723], [5.204, 5.081, -12.698], [4.735, 2.679, -10.27], [6.136, 5.367, -10.254], [9.292, 5.36, -10.248], [1.589, 2.691, -10.225], [4.61, 0.881, -9.704], [3.168, 3.569, -9.669], [1.504, 0.906, -9.645], [6.253, 3.595, -9.636], [4.642, 0.894, -7.762], [3.126, 3.582, -7.749], [1.538, 0.901, -7.736], [6.223, 3.591, -7.731], [9.303, 5.378, -7.184], [4.671, 2.682, -7.176], [1.567, 2.694, -7.173], [3.095, 0.005, -7.173], [-0.005, -0.001, -5.267], [7.77, 2.691, -5.262], [6.21, 5.382, -5.262], [4.663, 2.686, -5.263], [4.657, 0.895, -4.685], [6.214, 3.586, -4.688], [1.549, 0.896, -4.689], [3.11, 3.586, -4.687], [4.659, 0.897, -2.781], [6.212, 3.586, -2.781], [1.553, 0.897, -2.781], [3.106, 3.586, -2.781], [0.0, 0.0, -2.193], [7.765, 2.69, -2.193], [6.212, 5.38, -2.193], [4.659, 2.69, -2.193], [0.0, 0.0, -0.294], [7.765, 2.69, -0.294], [6.212, 5.38, -0.294], [4.659, 2.69, -0.294], [4.659, 0.897, 0.294], [6.212, 3.586, 0.294], [1.553, 0.897, 0.294], [3.106, 3.586, 0.294], [4.659, 0.897, 2.193], [6.212, 3.586, 2.193], [1.553, 0.897, 2.193], [3.106, 3.586, 2.193], [0.0, 0.0, 2.781], [7.765, 2.69, 2.781], [6.212, 5.38, 2.781], [4.659, 2.69, 2.781], [0.001, 0.0, 4.67], [7.766, 2.687, 4.666], [6.215, 5.381, 4.666], [4.658, 2.691, 4.666], [4.659, 0.9, 5.286], [6.212, 3.586, 5.281], [1.556, 0.894, 5.286], [3.103, 3.584, 5.286], [6.212, 3.587, 7.154], [3.096, 3.589, 7.164], [4.666, 0.904, 7.165], [1.555, 0.886, 7.165], [9.317, 5.379, 7.778], [6.226, 5.372, 7.794], [7.752, 2.681, 7.794], [4.659, 2.706, 7.794], [-0.0, -0.0, 9.646], [1.534, 2.632, 9.655], [3.166, 0.011, 9.657], [4.623, 2.737, 9.656], [4.687, 0.931, 10.304], [1.567, 0.853, 10.307], [3.062, 3.594, 10.309], [6.213, 3.587, 10.486], [8.143, 3.788, 12.276], [5.049, 5.16, 12.276], [5.406, 1.794, 12.279], [1.563, 1.794, 14.233], [3.859, 0.45, 14.232], [3.867, 3.117, 14.235], [6.201, -0.005, 14.278], [6.2, 3.578, 14.34], [5.103, 5.277, 16.318], [5.284, 1.782, 16.319], [8.22, 3.686, 16.319], [3.877, 0.431, 18.362], [6.202, 3.581, 18.368], [1.536, 1.791, 18.368], [6.202, -0.004, 18.371], [3.878, 3.143, 18.364], [5.106, 5.273, 20.42], [5.295, 1.79, 20.413], [8.212, 3.687, 20.42], [3.881, 0.424, 22.453], [6.212, 3.577, 22.459], [1.563, 1.792, 22.523], [6.215, 0.002, 22.462], [3.876, 3.158, 22.458]]}, "structure_relaxed_in_r2scan": {"lattice_angstrom": [[6.212, 0.0, 0.0], [3.106, 5.38, 0.0], [-1.889, 0.663, 39.458]], "species": ["Lu", "Lu", "Lu", "Si", "Si", "Si", "Si", "Al", "Al", "Al", "Al", "N", "N", "N", "N", "Al", "Al", "Al", "Al", "N", "N", "N", "N", "Al", "Al", "Al", "Al", "N", "N", "N", "N", "Al", "Al", "Al", "Al", "N", "N", "N", "N", "Al", "Al", "Al", "Al", "N", "N", "N", "N", "Al", "Al", "Al", "Al", "N", "N", "N", "N", "Al", "Al", "Al", "Al", "N", "N", "N", "N", "Al", "Al", "Al", "Al", "N", "N", "N", "N", "Al", "Al", "Al", "Al", "N", "N", "N", "N", "Lu", "Lu", "Lu", "Si", "Si", "Si", "Si", "Si", "Lu", "Lu", "Lu", "Si", "Si", "Si", "Si", "Si", "Lu", "Lu", "Lu", "Si", "Si", "Si", "Si", "Si"], "cartesian_positions_angstrom": [[0.993, 1.118, -14.925], [7.005, 4.504, -14.816], [3.871, 3.127, -14.81], [9.001, 5.13, -12.747], [5.763, 2.475, -12.739], [1.946, 2.611, -12.714], [5.206, 5.091, -12.698], [4.734, 2.682, -10.303], [6.131, 5.373, -10.28], [9.287, 5.366, -10.275], [1.592, 2.691, -10.244], [4.606, 0.888, -9.702], [3.168, 3.573, -9.672], [1.501, 0.909, -9.639], [6.254, 3.601, -9.643], [4.638, 0.898, -7.783], [3.127, 3.585, -7.77], [1.536, 0.904, -7.752], [6.223, 3.595, -7.754], [9.299, 5.38, -7.176], [4.672, 2.686, -7.17], [1.566, 2.699, -7.166], [3.093, 0.008, -7.165], [-0.007, 0.001, -5.276], [7.769, 2.694, -5.271], [6.208, 5.384, -5.27], [4.662, 2.689, -5.273], [4.656, 0.898, -4.675], [6.214, 3.589, -4.678], [1.547, 0.899, -4.679], [3.11, 3.589, -4.677], [4.659, 0.897, -2.781], [6.212, 3.586, -2.781], [1.553, 0.897, -2.781], [3.106, 3.586, -2.781], [0.0, 0.0, -2.193], [7.765, 2.69, -2.193], [6.212, 5.38, -2.193], [4.659, 2.69, -2.193], [0.0, 0.0, -0.294], [7.765, 2.69, -0.294], [6.212, 5.38, -0.294], [4.659, 2.69, -0.294], [4.659, 0.897, 0.294], [6.212, 3.586, 0.294], [1.553, 0.897, 0.294], [3.106, 3.586, 0.294], [4.659, 0.897, 2.193], [6.212, 3.586, 2.193], [1.553, 0.897, 2.193], [3.106, 3.586, 2.193], [0.0, 0.0, 2.781], [7.765, 2.69, 2.781], [6.212, 5.38, 2.781], [4.659, 2.69, 2.781], [-0.0, 0.0, 4.681], [7.765, 2.686, 4.676], [6.215, 5.381, 4.676], [4.656, 2.691, 4.676], [4.659, 0.901, 5.275], [6.212, 3.586, 5.268], [1.557, 0.894, 5.275], [3.102, 3.584, 5.274], [6.212, 3.586, 7.158], [3.094, 3.589, 7.172], [4.667, 0.906, 7.173], [1.557, 0.885, 7.173], [9.318, 5.379, 7.745], [6.228, 5.371, 7.766], [7.75, 2.68, 7.766], [4.658, 2.709, 7.765], [-0.001, -0.001, 9.644], [1.533, 2.63, 9.659], [3.167, 0.011, 9.659], [4.618, 2.737, 9.658], [4.696, 0.937, 10.255], [1.569, 0.843, 10.258], [3.054, 3.599, 10.262], [6.212, 3.585, 10.43], [8.137, 3.818, 12.274], [5.023, 5.134, 12.265], [5.439, 1.778, 12.27], [1.547, 1.79, 14.231], [3.868, 0.437, 14.226], [3.864, 3.119, 14.23], [6.203, -0.013, 14.275], [6.198, 3.576, 14.297], [5.085, 5.236, 16.308], [5.324, 1.783, 16.308], [8.193, 3.715, 16.313], [3.876, 0.435, 18.405], [6.2, 3.58, 18.406], [1.538, 1.786, 18.414], [6.204, -0.012, 18.409], [3.873, 3.127, 18.403], [5.086, 5.229, 20.501], [5.339, 1.784, 20.495], [8.19, 3.725, 20.497], [3.878, 0.421, 22.535], [6.213, 3.576, 22.55], [1.562, 1.79, 22.612], [6.214, -0.009, 22.564], [3.878, 3.148, 22.539]]}}], "notes_on_the_results": {"notes": ["the search could add or remove atoms at the chemical potentials given, as if from a reservoir, and the interface energy includes what that gained; had the two crystals been their only source, with pure elements left over, the same cells would give 1.48 J/m², or less if those elements reacted in turn"]}, "run_times": ["structure search with the learned potential PET-MAD (103 atoms): 1,132 s on 16 vCPUs (AMD EPYC).", "r²SCAN relaxation in our DFT code (103 atoms): 296 s on 16 vCPUs (AMD EPYC).", "r²SCAN single point in our DFT code (103 atoms): 172 s on 16 vCPUs (AMD EPYC)."]}